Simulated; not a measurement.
{"material": "amorphous Ti₁₀Te₉₀ oxide", "nominal_atomic_percent": {"O": 66.67, "Te": 30.0, "Ti": 3.33}, "how_its_cells_were_made": "The learned potential PET-MAD-S 1.6 cooled 6 melts of about 100 atoms (starting temperature 2700 to 3000 K) at 60 to 65 K/ps, with its pressure corrected to DFT's, to 45% of their starting temperature, and then to 300 K in a few ps. VASP, in r²SCAN+rVV10 without spin, then relaxed each glass's atoms and volume at 0 K. Springs kept the hot anions from pairing. So fast a quench leaves more disorder than a real glass has, and the composition may really crystallise or unmix.", "cell": "Number 4 of 5. One cell's values scatter about the glass's.", "atoms_in_the_cell": {"O": 68, "Te": 30, "Ti": 4}, "structure": {"method": "A learned potential's quench, last relaxed in r²SCAN+rVV10 by our DFT code.", "cubic_cell_side_angstrom": 11.637, "positions_angstrom": {"O": [[9.12, 0.51, 8.97], [11.19, 5.09, 10.2], [3.69, 3.18, 5.63], [11.13, 7.43, 2.96], [8.76, 2.48, 5.48], [9.2, 3.91, 3.23], [2.6, 5.53, 10.02], [3.93, 9.92, 6.99], [8.8, 0.23, 0.29], [0.59, 8.03, 5.46], [9.75, 9.2, 1.08], [7.07, 7.47, 7.73], [5.76, 8.59, 1.13], [10.18, 6.59, 0.72], [8.99, 4.31, 0.48], [11.28, 8.24, 10.51], [3.33, 7.79, 11.19], [3.02, 3.84, 3.01], [6.52, 1.24, 5.75], [8.7, 1.04, 3.12], [8.02, 5.18, 5.55], [5.15, 11.26, 1.79], [6.75, 6.73, 10.56], [9.25, 7.59, 5.2], [2.92, 11.28, 2.63], [4.2, 1.82, 11.37], [5.55, 7.35, 3.68], [8.83, 8.66, 9.41], [6.62, 3.21, 3.77], [7.1, 4.79, 8.57], [6.38, 11.15, 7.87], [10.04, 4.18, 7.08], [1.81, 10.69, 5.41], [3.14, 8.11, 5.2], [0.45, 3.81, 3.49], [9.54, 9.92, 3.78], [7.71, 10.55, 2.02], [2.11, 5.13, 5.32], [1.85, 1.4, 4.2], [0.81, 5.01, 7.99], [2.59, 7.03, 7.62], [4.03, 11.21, 9.36], [5.26, 4.22, 10.22], [4.9, 5.79, 6.06], [0.89, 10.65, 9.51], [7.05, 5.54, 2.41], [1.68, 2.13, 1.35], [2.93, 10.28, 11.45], [5.4, 8.84, 9.85], [0.89, 2.85, 6.2], [9.38, 3.49, 9.53], [10.76, 9.36, 7.94], [4.79, 9.87, 4.06], [4.12, 6.31, 1.75], [2.4, 1.07, 7.87], [3.14, 4.03, 0.31], [10.71, 2.16, 1.88], [5.05, 2.2, 8.8], [7.16, 9.16, 4.93], [7.48, 2.12, 10.64], [9.73, 6.72, 7.5], [0.05, 2.2, 8.71], [5.35, 3.88, 1.66], [1.37, 6.35, 0.96], [1.64, 9.09, 3.05], [7.53, 2.25, 7.85], [6.43, 10.81, 11.08], [0.36, 11.03, 0.56]], "Te": [[6.78, 0.25, 0.92], [9.8, 5.65, 5.82], [9.35, 1.68, 10.42], [7.76, 0.53, 7.06], [1.24, 7.39, 3.77], [2.06, 8.99, 6.5], [3.43, 4.84, 6.65], [5.26, 8.39, 5.23], [1.35, 11.27, 3.64], [3.52, 9.23, 9.9], [6.03, 6.33, 8.86], [4.16, 9.73, 2.24], [7.0, 3.24, 5.64], [3.71, 3.13, 10.1], [9.62, 11.0, 2.01], [6.79, 8.78, 11.26], [9.95, 2.24, 3.85], [7.58, 3.73, 2.05], [1.35, 6.49, 8.99], [4.4, 0.09, 7.59], [0.39, 3.5, 1.63], [0.72, 1.26, 7.16], [11.38, 8.07, 0.98], [9.46, 5.6, 10.85], [5.11, 5.42, 3.05], [8.41, 8.41, 3.72], [3.73, 2.63, 1.65], [10.55, 9.81, 9.76], [8.83, 8.43, 7.51], [1.58, 0.01, 10.99]], "Ti": [[2.94, 6.11, 0.27], [2.09, 3.25, 4.6], [6.62, 3.09, 9.27], [10.97, 3.92, 8.56]]}}, "density": {"method": "The volume that VASP's r²SCAN+rVV10 gave after the learned potential's quench.", "known_error": "It was 4% from the measured density (root mean square) in 45 oxide glasses and dense films.", "g_per_cm3": 5.38}, "thermal_conductivity": {"method": "Calculated by the harmonic theory of Allen and Feldman, in r²SCAN+rVV10 without spin, by our plane-wave PAW DFT code. That relaxed the cell's atoms again at its volume, to 0.003 eV/Å, and found its force constants by perturbation theory, at 500 eV and Γ. They were interpolated to 4×4×4 wavevectors, with the long-ranged forces of the Born charges. A mode's diffusivity sums its couplings to the others by the heat flux, and we gave that sum's delta function a Gaussian's standard deviation of 0.94 meV, which is four spacings of the lower half of the modes. The modes have Bose–Einstein statistics, and the structure is frozen at every temperature. Anharmonicity, the long free paths of sound waves, any electrons' heat and a film's interfaces are left out.", "known_error": "It usually reads low, and it failed its check on films. For about 55 bulk oxide glasses at room temperature, it gave a median 0.8 of the measured value, and 0.65 to 1.1 for eight in ten. About a quarter of those were measured as diffusivities, which we multiplied by our own heat capacities. For 19 oxide and nitride films the median was 0.8 too, but that range was 0.5 to 1.6, and it predicted the changes between one laboratory's films no better than assuming none. In–Zn and In–Ga–Zn oxides read 0.45 to 0.75, and no oxide of Hf or Zr could be checked. Other temperatures are nearly unchecked, and the cold values can be much lower still, as Si₃N₄'s was at 100 K.", "cautions": ["Some of these results are doubtful; see the notes after them."], "at_300_k_w_per_m_k": 0.522, "along_x_y_and_z_at_300_k_w_per_m_k": [0.512, 0.516, 0.537], "by_temperature_w_per_m_k": {"100 K": 0.29, "150 K": 0.378, "200 K": 0.442, "250 K": 0.488, "300 K": 0.522, "400 K": 0.565, "500 K": 0.589, "600 K": 0.604}, "notes_on_the_results": {"cautions": ["In this cell, some interpolated modes away from Γ are imaginary, and are left out."]}}, "dielectric_response": {"method": "Perturbation theory in r²SCAN+rVV10 by our DFT code, on a shifted 2×2×2 mesh, with the ions' part from the harmonic modes at Γ. One soft mode can dominate that part in a cell.", "known_error": "These weren't themselves checked against measurements. In 356 oxide cells both constants were a median 2% above those of a method in VASP, whose static constant erred by about 25% against measured oxides. That one was 1.6 to 1.8 times too high for five of nine films with much La or Zr, and only 0.4 to 0.6 of the four highest measured constants, those of Nb₂O₅, SrTa₂O₆, LaLuO₃ and a bismuth borate.", "electronic_dielectric_constant": 4.62, "static_dielectric_constant": 34.7, "mean_born_charges_e": {"O": -2.24, "Te": 4.4, "Ti": 5.05}}, "notes_on_the_results": {"remarks": ["One melt gave no relaxation. The relaxation stalled."]}, "run_times": ["r²SCAN+rVV10 relaxation, perturbation theory with a field and Allen–Feldman sums in our DFT code (102 atoms): 784 s on 16 vCPUs (AMD EPYC)."]}